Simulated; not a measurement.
{"formula": "C16H18O8Zn", "space_group": "C2", "property": "relaxed structure and formation energy", "method": {"name": "r²SCAN+rVV10", "program": "dft", "known_error": "On molecular and organic crystals with hydrogen in our tests, none with a Hubbard U, it put 14 formation energies 0.1 eV per atom below their measured enthalpies, and made volumes 5% too small, on average. Its competing phases and elements may have used any of our builds. Put on one zero, their energies agreed within 0.13 meV per atom in nine of ten, but about one magnetic run in fifty ended in another state."}, "notes": ["The hull is built from a list of measured and predicted phases of these elements, in the same method. Most of those were relaxed by a learned potential and then loosely by DFT, which in a few left the potential's cell as it was.", "The formation energy leaves out zero-point energy, which matters with so much hydrogen.", "The cohesive energy is relative to free atoms, and not to free molecules.", "An organic compound can lie far above the hull and still keep, since its bonds change only over high barriers.", "The groups are judged by their atoms' distances, and leave out bonds to metals.", "A label such as H1 counts that element's sites, in the structure's order.", "The formation energy is relative to hcp Zn, H₂ molecules, graphite and O₂ molecules.", "Our list of phases has no other structure of this formula, so none was compared.", "In a crystal of molecules, the gap in r²SCAN+rVV10 was typically 35 to 45% narrower than by G₀W₀ in our tests."], "structure": {"cell": {"a": 11.495, "b": 5.111, "c": 13.115, "beta": 100.44}, "sites": [["Zn", "2a", 0, 0.0279, 0], ["H", "4c", -0.0065, 0.4412, 0.6333], ["H", "4c", 0.0339, 0.4456, 0.8952], ["H", "4c", 0.0717, 0.0147, 0.3295], ["H", "4c", 0.0992, 0.7707, 0.7485], ["H", "4c", 0.1026, 0.1395, 0.5341], ["H", "4c", 0.1624, 0.3246, 0.9351], ["H", "4c", 0.1804, 0.6789, 0.4474], ["H", "4c", 0.2049, 0.1224, 0.7771], ["H", "4c", 0.2318, 0.911, 0.8857], ["C", "4c", 0.0887, 0.4567, 0.6396], ["C", "4c", 0.1464, 0.723, 0.1108], ["C", "4c", 0.1487, 0.6464, 0.7051], ["C", "4c", 0.1492, 0.2882, 0.5845], ["C", "4c", 0.1671, -0.0026, 0.3397], ["C", "4c", 0.2282, 0.8097, 0.4046], ["C", "4c", 0.2257, 0.5192, 0.1697], ["C", "4c", 0.2287, 0.1677, 0.2852], ["O", "4c", 0.0372, 0.7363, 0.114], ["O", "4c", 0.0767, 0.284, 0.9195], ["O", "4c", 0.1618, 0.3479, 0.2238], ["O", "4c", 0.1927, 0.8815, 0.0563]], "relaxed_in": "r²SCAN+rVV10", "before_relaxation": {"source": "a measured one from the Crystallography Open Database", "space_group": "C2", "cell": {"a": 11.612, "b": 5.212, "c": 13.762, "beta": 101.15}, "sites": [["Zn", "2a", 0, 0, 0], ["H", "4c", 0.011, 0.4509, 0.625], ["H", "4c", 0.042, 0.3789, 0.907], ["H", "4c", 0.083, 0.0219, 0.324], ["H", "4c", 0.112, 0.7459, 0.737], ["H", "4c", 0.123, 0.1729, 0.543], ["H", "4c", 0.141, 0.2969, 0.929], ["H", "4c", 0.183, 0.7249, 0.435], ["H", "4c", 0.216, 0.1059, 0.783], ["H", "4c", 0.234, 0.9199, 0.875], ["C", "4c", 0.0956, 0.4648, 0.6389], ["C", "4c", 0.1453, 0.7058, 0.1105], ["C", "4c", 0.1525, 0.6464, 0.7044], ["C", "4c", 0.1571, 0.3099, 0.5863], ["C", "4c", 0.1641, 0.0121, 0.3351], ["C", "4c", 0.2231, 0.8316, 0.3999], ["C", "4c", 0.2252, 0.5121, 0.1701], ["C", "4c", 0.2268, 0.1715, 0.2828], ["O", "4c", 0.0379, 0.7162, 0.1117], ["O", "4c", 0.0759, 0.259, 0.927], ["O", "4c", 0.1612, 0.345, 0.221], ["O", "4c", 0.1914, 0.8574, 0.0583]]}}, "values": {"formation_energy_eV_per_atom": -0.458, "energy_above_hull_meV_per_atom": 170, "cohesive_energy_eV_per_atom": 4.87, "band_gap_eV": 4.05, "gap_is_direct": false, "least_direct_gap_eV": 4.11, "density_g_per_cm3": 1.77, "volume_Å3_per_atom": 8.81, "magnetic_order": "none", "covalent_groups_of_non_metals_per_formula_unit": {"C8H7O3": 2, "H2O": 2}, "dimensions_of_bonding": 0, "is_polar": true, "nearest_neighbours_Å": {"H–O": 0.98, "H–C": 1.08, "C–O": 1.26, "Zn–O": 1.99}, "neighbours": {"Zn": "6 O (2 at 1.99, 2 at 2.10 and 2 at 2.33 Å)", "H1, H3, H4, H5, H7, H8 and H9": "1 C at 1.08 to 1.10 Å", "H2 and H6": "1 O at 0.98 to 0.99 Å, facing 1 O at 1.68 to 1.69 Å (O–H···O 165 to 172°)", "C1, C3, C4, C5 and C6": "1 H at 1.08 Å and 2 C at 1.39 to 1.40 Å (C–C–C 119 to 121°)", "C2": "2 O at 1.26 and 1.27 Å (120° apart) and 1 C at 1.50 Å", "C7": "2 H at 1.10 Å (108° apart), 1 O at 1.41 Å and 1 C at 1.50 Å (O–C–C 111°)", "C8": "1 O at 1.37 Å and 2 C at 1.40 Å", "O1 and O4": "1 C at 1.26 to 1.27 Å and 1 Zn at 2.10 to 2.33 Å (C–O–Zn 85 to 95°)", "O2": "2 H at 0.98 and 0.99 Å (108° apart) and 1 Zn at 1.99 Å", "O3": "2 C at 1.37 and 1.41 Å (115° apart)"}, "shortest_distances_of_other_pairs_Å": {"Zn–C": 2.55}, "lowest_mixture_of_other_formulas": [{"formula": "H2O", "space_group": "R-3", "share_of_atoms": 0.488, "formation_energy_eV_per_atom": -1.067, "structure_is_from": "the Materials Project"}, {"formula": "C", "share_of_atoms": 0.349}, {"formula": "CH4", "space_group": "I-43m", "share_of_atoms": 0.116, "formation_energy_eV_per_atom": -0.258, "structure_is_from": "the Materials Project"}, {"formula": "ZnO", "space_group": "P6_3mc", "share_of_atoms": 0.046, "formation_energy_eV_per_atom": -1.665, "structure_is_from": "the Materials Project"}], "energy_above_that_mixture_meV_per_atom": 170}, "measured": ["Measured at an unlisted temperature: a = 11.612 Å, b = 5.212 Å, c = 13.762 Å and β = 101.15° (Xiao et al., Zeitschrift für Kristallographie - New Crystal Structures, 2016; COD 8106807). The relaxed volume is 7.3% smaller. In the measured cell, the relaxed fractional coordinates put every atom but H within 0.16 Å of its measured place, and every H within 0.38 Å. A measured place of H is often rough, above all where it was found with X-rays, which hardly see H and put it too near the atom that it is bonded to.", "Measured: volume 9.50 Å³/atom (296 K, diffraction)."], "notes_on_the_results": {"notes": ["DFT reaches this structure both by itself and after a learned potential has taken the relaxation's first steps. No distortion of lower symmetry was looked for, except any that an order of spins or orbitals brings, so the crystal may be unstable against one.", "Its volume ends 7% smaller than in the measured structure from which it began. The calculation leaves out thermal and zero-point expansion.", "The strongest bonds, judged by their lengths, form separate ZnH₁₈C₁₆O₈ groups, and the shortest contact between those is H–O at 1.68 Å. Between atoms other than H it is O–O at 2.65 Å.", "No moments survive from a start with parallel spins.", "The band gap is indirect, from a point near k = (0, 0.57, 0) to the zone-boundary point k = (1, 0, −0.5). The least direct gap lies at a point near k = (0, 0.59, 0). Here k is in the reciprocal axes of the conventional cell."]}, "run_times": {"relaxation_and_ground_state": ["The learned potential PET-MAD, first guess at the structure, which DFT may not use (43 atoms): 31 s on 4 vCPUs (AMD EPYC).", "r²SCAN+rVV10 single point, 2 runs (43 atoms, 24 k-points, spin-polarised): 13 to 14 s each on 16 vCPUs (AMD EPYC).", "r²SCAN+rVV10 relaxation, 5 runs (43 atoms): from 10 s (24 k-points, 2 steps) to 27 s (24 k-points, 13 steps) on 16 vCPUs (AMD EPYC), summing to 1.7 min.", "r²SCAN+rVV10 single point with band energies, 2 runs (43 atoms, 24 k-points): 10 s (bands at 14 k-points) and 21 s (bands at 60 k-points) on 16 vCPUs (AMD EPYC).", "Together these used 44 vCPU-minutes."]}}